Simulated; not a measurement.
{"formula": "AgZnAlF6", "space_group": "P-31c", "property": "infrared spectrum", "method": {"name": "r²SCAN, from the harmonic vibrations at Γ and the Born charges", "program": "dft", "known_error": "In our tests of r²SCAN on 200 measured infrared and Raman lines of 41 crystals, half of the frequencies were within 1.6% and nine in ten within 7%, soft ones worst, but no intensity was compared with a measurement."}, "notes": ["By symmetry, the optical modes are 3A1g + 8Eg, seen in Raman spectra alone; 5A2u + 9Eu, seen in infrared spectra alone; and 4A1u + 5A2g, seen in neither.", "Only a few kinds of bond are examined in naming a mode's motion, so it may also stretch others.", "The lines are at their harmonic, transverse frequencies. Stability away from Γ wasn't calculated. Intensities are areas, averaged over directions and for a mole of the formula as it's written. A relative one has the largest as 100, and is null where symmetry forbids the line. Brackets give the direction of the field that is absorbed. Only the main shares of the kinetic energy are given.", "The remaining notes are on the crystal's structure and ground state.", "r²SCAN puts Cu's and Ag's filled d levels too high, so such a compound's gap is typically 1 to 2 eV too narrow, and can close."], "values": {"infrared_active_lines": 14, "strongest_line_cm-1": 575, "its_intensity_km_per_mol": 750, "total_intensity_km_per_mol": 2281, "highest_polar_longitudinal_frequency_cm-1": 657, "lines": [{"frequency_cm-1": 50, "symmetry": "Eg", "relative_intensity": null, "raman_active": true, "kinetic_energy": "F 56%, Zn 32%"}, {"frequency_cm-1": 72, "symmetry": "Eu (⊥ c)", "relative_intensity": 0, "raman_active": false, "kinetic_energy": "Ag 99%"}, {"frequency_cm-1": 78, "symmetry": "A2g", "relative_intensity": null, "raman_active": false, "kinetic_energy": "F 57%, Zn 34%"}, {"frequency_cm-1": 84, "symmetry": "A2u (∥ c)", "relative_intensity": 6, "raman_active": false, "kinetic_energy": "F 53%, Ag 41%"}, {"frequency_cm-1": 93, "symmetry": "Eu (⊥ c)", "relative_intensity": 7, "raman_active": false, "kinetic_energy": "Ag 65%, F 22%"}, {"frequency_cm-1": 109, "symmetry": "A1u", "relative_intensity": null, "raman_active": false, "kinetic_energy": "Ag 98%"}, {"frequency_cm-1": 125, "symmetry": "A2g", "relative_intensity": null, "raman_active": false, "kinetic_energy": "Zn 51%, F 38%"}, {"frequency_cm-1": 129, "symmetry": "A2u (∥ c)", "relative_intensity": 0, "raman_active": false, "kinetic_energy": "Zn 65%, Ag 18%"}, {"frequency_cm-1": 130, "symmetry": "Eu (⊥ c)", "relative_intensity": 0, "raman_active": false, "kinetic_energy": "F 93%"}, {"frequency_cm-1": 136, "symmetry": "Eg", "relative_intensity": null, "raman_active": true, "kinetic_energy": "F 96%"}, {"frequency_cm-1": 223, "symmetry": "Eu (⊥ c)", "relative_intensity": 23, "raman_active": false, "kinetic_energy": "F 73%, Zn 27%"}, {"frequency_cm-1": 224, "symmetry": "A1u", "relative_intensity": null, "raman_active": false, "kinetic_energy": "F 99%"}, {"frequency_cm-1": 227, "symmetry": "Eg", "relative_intensity": null, "raman_active": true, "kinetic_energy": "F 74%, Zn 26%"}, {"frequency_cm-1": 228, "symmetry": "A2u (∥ c)", "relative_intensity": 5, "raman_active": false, "kinetic_energy": "F 74%"}, {"frequency_cm-1": 230, "symmetry": "A1g", "relative_intensity": null, "raman_active": true, "kinetic_energy": "F 100%"}, {"frequency_cm-1": 238, "symmetry": "A2g", "relative_intensity": null, "raman_active": false, "kinetic_energy": "F 74%, Al 22%"}, {"frequency_cm-1": 266, "symmetry": "Eg", "relative_intensity": null, "raman_active": true, "kinetic_energy": "F 72%, Zn 25%"}, {"frequency_cm-1": 274, "symmetry": "Eu (⊥ c)", "relative_intensity": 22, "raman_active": false, "kinetic_energy": "F 72%, Zn 24%"}, {"frequency_cm-1": 342, "symmetry": "Eu (⊥ c)", "relative_intensity": 1, "raman_active": false, "kinetic_energy": "F 81%"}, {"frequency_cm-1": 345, "symmetry": "Eg", "relative_intensity": null, "raman_active": true, "kinetic_energy": "F 81%"}, {"frequency_cm-1": 374, "symmetry": "Eg", "relative_intensity": null, "raman_active": true, "kinetic_energy": "F 98%"}, {"frequency_cm-1": 383, "symmetry": "Eu (⊥ c)", "relative_intensity": 0, "raman_active": false, "kinetic_energy": "F 99%"}, {"frequency_cm-1": 403, "symmetry": "A2u (∥ c)", "relative_intensity": 15, "raman_active": false, "kinetic_energy": "F 84%"}, {"frequency_cm-1": 420, "symmetry": "A2g", "relative_intensity": null, "raman_active": false, "kinetic_energy": "F 91%"}, {"frequency_cm-1": 429, "symmetry": "Eg", "relative_intensity": null, "raman_active": true, "kinetic_energy": "F 80%, Al 18%"}, {"frequency_cm-1": 434, "symmetry": "Eu (⊥ c)", "relative_intensity": 65, "raman_active": false, "kinetic_energy": "F 78%, Al 20%"}, {"frequency_cm-1": 455, "symmetry": "A1g", "relative_intensity": null, "raman_active": true, "kinetic_energy": "F 100%"}, {"frequency_cm-1": 456, "symmetry": "A1u", "relative_intensity": null, "raman_active": false, "kinetic_energy": "F 100%"}, {"frequency_cm-1": 536, "symmetry": "A1u", "relative_intensity": null, "raman_active": false, "kinetic_energy": "F 100%", "motion": "stretches Al–F"}, {"frequency_cm-1": 537, "symmetry": "A1g", "relative_intensity": null, "raman_active": true, "kinetic_energy": "F 100%", "motion": "stretches Al–F"}, {"frequency_cm-1": 567, "symmetry": "A2u (∥ c)", "relative_intensity": 59, "raman_active": false, "kinetic_energy": "Al 58%, F 41%", "motion": "stretches Al–F"}, {"frequency_cm-1": 572, "symmetry": "Eg", "relative_intensity": null, "raman_active": true, "kinetic_energy": "Al 57%, F 43%", "motion": "stretches Al–F"}, {"frequency_cm-1": 575, "symmetry": "Eu (⊥ c)", "relative_intensity": 100, "raman_active": false, "kinetic_energy": "Al 54%, F 45%", "motion": "stretches Al–F"}, {"frequency_cm-1": 649, "symmetry": "A2g", "relative_intensity": null, "raman_active": false, "kinetic_energy": "Al 57%, F 40%", "motion": "stretches Al–F"}]}, "structure": {"cell": {"a": 5.159, "c": 10.248}, "sites": [["Ag", "2b", 0, 0, 0], ["Zn", "2c", "1/3", "2/3", 0.25], ["Al", "2d", "2/3", "1/3", 0.25], ["F", "12i", 0.0313, 0.3894, 0.6501]], "relaxed_in": "r²SCAN", "starting_structure": "a calculated one from the Alexandria database"}, "ground_state": {"method": "r²SCAN", "program": "dft", "energy_above_hull_meV_per_atom": 32, "magnetic_order": "none"}, "notes_on_the_results": {"notes": ["The Born charges, as means over directions and each element's atoms, are 1.37 for Ag, 2.19 for Zn, 2.85 for Al and −1.07 for F. A line's dipole needn't follow from the mean Born charges, since their principal values run from −1.31 to −0.68 for F."]}, "run_times": {"this_property": ["r²SCAN DFPT Γ-point phonons, permittivity and Born charges with their ground state (18 atoms, 48 k-points, further k-points of its own for the field's response): 45 s on 16 vCPUs (AMD EPYC)."]}}